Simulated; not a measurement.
{"formula": "WNi5Ir4", "space_group": "P-1", "property": "electric field gradients and quadrupole couplings", "method": {"name": "r²SCAN", "program": "our DFT code", "known_error": "These runs use our DFT code's usual PAW data, as the ground state did."}, "notes": ["The gradients are for atoms at rest. Vzz is the tensor's principal value of largest size. A coupling is the size of eQVzz/h, for the isotope's tabulated quadrupole moment Q (Stone, IAEA, INDC(NDS)-0833, 2021). A site's number counts its element's sites in the structure's order.", "Spin–orbit coupling is left out, which can move the gradients at and beside W and Ir. In our tests it moved some heavy elements' by next to nothing, and Bi's in Bi₂Se₃ by over half.", "We haven't compared a gradient at W with measurement, so the known error doesn't cover it.", "The gradients are those of the magnetic state, whose order, uneven filling of the orbitals or slight distortion can give a site a gradient or an asymmetry that the structure's symmetry forbids. Where it makes a site's atoms differ, the largest is given. An NQR line leaves out the hyperfine field of that order, which would split it."], "caution": "Some of these results are doubtful; see the notes after them.", "structure": {"cell": {"a": 4.476, "b": 5.177, "c": 5.925, "alpha": 77.16, "beta": 74.75, "gamma": 75.2}, "sites": [["W", "1a", 0, 0, 0], ["Ni", "1c", 0, 0.5, 0], ["Ni", "2i", 0.2036, 0.7936, 0.5971], ["Ni", "2i", 0.401, 0.6037, 0.1941], ["Ir", "2i", 0.1977, 0.3045, 0.6032], ["Ir", "2i", 0.391, 0.1092, 0.2044]], "relaxed_in": "r²SCAN", "starting_structure": "a calculated one from the Alexandria database"}, "values": {"sites": {"W": {"Vzz_1e21_V_per_m2": 15.3, "asymmetry": 0.6}, "Ni1": {"Vzz_1e21_V_per_m2": 2.23, "asymmetry": 0.47, "isotope": "61Ni", "quadrupole_coupling_size_MHz": 8.74, "highest_NQR_line_MHz": 4.53}, "Ni2": {"Vzz_1e21_V_per_m2": -2.51, "asymmetry": 0.4, "isotope": "61Ni", "quadrupole_coupling_size_MHz": 9.85, "highest_NQR_line_MHz": 5.05}, "Ni3": {"Vzz_1e21_V_per_m2": -2.53, "asymmetry": 0.13, "isotope": "61Ni", "quadrupole_coupling_size_MHz": 9.91, "highest_NQR_line_MHz": 4.97}, "Ir1": {"Vzz_1e21_V_per_m2": 7.75, "asymmetry": 0.62, "Vzz_axis": "at 44° to its shortest bond (to Ni)", "isotope": "191Ir", "quadrupole_coupling_size_MHz": 153, "highest_NQR_line_MHz": 81.2}, "Ir2": {"Vzz_1e21_V_per_m2": 6.83, "asymmetry": 0.23, "Vzz_axis": "at 37° to its shortest bond (to Ni)", "isotope": "191Ir", "quadrupole_coupling_size_MHz": 135, "highest_NQR_line_MHz": 67.9}}}, "ground_state": {"method": "r²SCAN", "program": "our DFT code", "energy_above_hull_meV_per_atom": 101, "magnetic_order": "ferromagnetic"}, "notes_on_the_results": {"notes": ["By Löwdin's projections in our DFT code, Ir1's d orbitals hold 7.98 electrons, and dxy + dx²−y² − (dxz + dyz)/2 − dz² is −0.07, with z along the axis of Vzz; Ir2's d orbitals hold 7.98 electrons, and dxy + dx²−y² − (dxz + dyz)/2 − dz² is −0.05, with z along the axis of Vzz. These counts move charge from anions to cations, so they compare only between sites with like neighbours, and to about 0.03 electron. A positive imbalance makes Vzz more positive, but uneven p orbitals, which aren't counted, often outweigh it.", "The gradient at Ir1 and Ir2 is less sure than the known error says.", "The gradient at Ni1, Ni2 and Ni3 is less sure than the known error says. In our repeats of gradients over 0.3 × 10²¹ V/m² that passed our other checks, our DFT code's and VASP's sizes differed by over a quarter at 17 of 48 sites of Ni, against 4% of the sites of most other elements.", "At W, Ni1, Ni2 and Ni3, a coarser mesh of k-points may change the gradient by up to a quarter, or by 0.04 × 10²¹ V/m² where it is small.", "The remaining notes are on the crystal's structure and ground state.", "DFT often gives a metal weak moments that the real one lacks, so this one's may not be real."]}, "run_times": {"this_property": ["Our DFT code, r²SCAN single point with electric field gradients (10 atoms, 3,192 k-points, spin-polarised): 2.4 min on 60 vCPUs (Intel Xeon).", "Our DFT code, r²SCAN single point with electric field gradients on a coarser k-mesh as a check (10 atoms, 1,485 k-points, spin-polarised): 2.4 min on 16 vCPUs (Intel Xeon).", "Our DFT code, r²SCAN single point (10 atoms, 693 k-points, spin-polarised): 4.1 min on 16 vCPUs (Intel Xeon).", "Together these used 4.2 vCPU-hours."]}}